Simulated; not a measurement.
{"material": "SrHfO₃/KNbO₃ on CaHfO₃(001)", "family": "junctions of perovskite oxides", "design": {"substrate": "CaHfO3", "face": "001", "first": "SrHfO3", "second": "KNbO3"}, "junction": "SrHfO₃/KNbO₃ on CaHfO₃(001)", "structure": "perovskite", "substrate": "CaHfO₃", "face": "(001)", "method": {"program": "dft", "version": "0.2.0 for most permittivities and relaxations of superlattices", "settings": "PAW at 520 eV. Each layer is relaxed in r²SCAN as a strained bulk crystal. Its band edges are those of a dielectric-dependent hybrid, which is PBE0 with its share of exact exchange set once to the inverse of the layer's electronic permittivity in r²SCAN. r²SCAN adds the shifts from a finer k-mesh and from spin–orbit coupling. The potentials at the atoms of an r²SCAN superlattice line up the two layers, whose middles are held while the interfaces relax, and the barriers are the mean of its two interfaces'."}, "check_against_measurements": {"summary": "The barrier for holes was compared with five measured junctions (Schafranek et al., 2011; Treske et al., 2015; Baniecki et al., 2017; Kim et al., 2019; Hoffmann et al., 2026), which are too few for a verdict. Two of the five are photoemission values that their authors think 0.3 and 0.4 eV too small, and two more junctions were left out since laboratories disagree. Its mean error was 0.58 eV in a value, more than the measured values' mean size of 0.34 eV, and 0.43 eV in a change between two junctions, which beats predicting no change (0.73 eV) only through one of the five. Two barriers calculated as 1.1 eV were measured as 0.16 and 0.30 eV, and one calculated as −0.54 eV as 0.15 eV. HSE06, which hadn't been chosen beforehand, did better on the same five, with 0.37 eV in a value and 0.16 eV in a change. The barrier for electrons did worse than predicting no change, with a mean error of 1.2 eV on six junctions, whose values were derived from valence offsets and gaps, or from tunnelling fits that their authors call underestimates (Kim et al., 2017 and 2019; Cho et al., 2021). Alloys and the gaps are unchecked.", "properties": {"barrier for holes": {"bar": "missed, with too few cases, an error in a change of 0.43 eV, against a bar of 0.35 and 0.73 for predicting no change, and an error in a value of 0.58 eV, against a bar of 0.17", "least_change_taken_as_resolved": "0.75 eV"}}, "failed": {"barrier for electrons": "an error in a change of 0.83 eV, against a bar of 0.13 and 0.27 for predicting no change"}}, "warnings": "An alloy is one small ordered cell, the interfaces are undoped, and the atoms don't vibrate. Whether a layer could be grown, or would relax its strain, separate or take another structure, is untested. Each bulk layer keeps a centre of inversion, so a ferroelectric is calculated unpolarised. The superlattice's free planes can polarise. In five junctions with a titanate, barring their moves in the plane changed the r²SCAN line-up by up to 0.05 eV. Relaxed in the DFT code's r²SCAN, eleven alloys' lattice constants lay from 0.1% below to 0.8% above the interpolated ones, so an alloy's strains can be out by that much. Two B cations in equal amounts are in rock-salt order, whose gap may be far from a random alloy's. The layers share an AO plane at one interface and a BO₂ plane at the other, and the barriers are the mean of the two. Those planes leave no charge even where the cations' valences differ, so any electron gas is left out.", "definitions": "The barrier for electrons is the second layer's conduction edge less the first's, and that for holes is the first's valence edge less the second's. Of the four methods, the last is the result, and the only one that the check against measurements speaks of. The substrate only sets the lattice in the plane. Strain is positive under tension, against a lattice that in an alloy is interpolated linearly between calculated ones.", "barriers_from_the_first_layer_into_the_second_eV": {"r²SCAN": {"electrons": -2.789, "holes": 0.056}, "HSE06": {"electrons": -2.928, "holes": -0.003}, "dielectric-dependent hybrid": {"electrons": -3.108, "holes": -0.4}, "that hybrid with spin–orbit coupling": {"electrons": -3.059, "holes": -0.35}}, "calculated_alignment": "straddling (type I)", "layers": [{"material": "SrHfO₃", "is_an_ordered_model_of_an_alloy": false, "strains_along_the_cell_vectors_in_the_plane_percent": [-2.4, -2.4], "principal_strains_in_the_plane_percent": [-2.4, -2.4], "strain_along_the_growth_percent": 2.43, "mean_bonds_A": {"Hf–O": 2.066}, "mean_B_O_B_angles_degrees": {"in the plane": 152.8, "across the plane": 180.0}, "electronic_permittivity_r2scan": 4.11, "share_of_exact_exchange": 0.244, "orbitals_of_the_edges_r2scan": {"valence": {"O 2p": 0.98, "Hf 5p": 0.008, "Hf 4f": 0.01}, "conduction": {"O 2p": 0.035, "Hf 5d": 0.965}}, "gap_eV": {"r²SCAN": 4.685, "HSE06": 5.765, "dielectric-dependent hybrid": 6.457, "that hybrid with spin–orbit coupling": 6.312}, "structure_before_relaxing_A": {"symbols": ["O", "O", "O", "O", "O", "O", "O", "O", "O", "O", "O", "O", "Hf", "Hf", "Hf", "Hf", "Sr", "Sr", "Sr", "Sr"], "cell": [[5.641, 0.0, 0.0], [0.0, 5.641, 0.0], [0.0, 0.0, 8.294261]], "positions": [[1.269225, 1.551275, -0.20736], [4.089725, 1.269225, 0.20736], [1.551275, 4.371775, -0.20736], [4.371775, 4.089725, 0.20736], [0.282045, 0.0, 2.073565], [2.538455, 2.8205, 2.073565], [1.551275, 1.269225, 4.354491], [4.371775, 1.551275, 3.93977], [1.269225, 4.089725, 4.354491], [4.089725, 4.371775, 3.93977], [-0.282045, 0.0, 6.220695], [3.102545, 2.8205, 6.220695], [0.0, 0.0, 0.0], [2.8205, 2.8205, 0.0], [0.0, 0.0, 4.14713], [2.8205, 2.8205, 4.14713], [2.8205, 0.0, 2.073565], [0.0, 2.8205, 2.073565], [2.8205, 0.0, 6.220695], [0.0, 2.8205, 6.220695]]}, "structure_after_relaxing_A": {"symbols": ["O", "O", "O", "O", "O", "O", "O", "O", "O", "O", "O", "O", "Hf", "Hf", "Hf", "Hf", "Sr", "Sr", "Sr", "Sr"], "cell": [[5.641, 0.0, 0.0], [0.0, 5.641, 0.0], [0.0, -0.000198, 8.372807]], "positions": [[1.069298, 1.751013, 8.372226], [3.889798, 1.069289, 0.000581], [1.751202, 4.571513, 8.372226], [4.571702, 3.889789, 0.000581], [0.000876, -5e-05, 2.093202], [2.819624, 2.82045, 2.093202], [1.751202, 1.06919, 4.186985], [4.571702, 1.751112, 4.185822], [1.069298, 3.88969, 4.186985], [3.889798, 4.571612, 4.185822], [5.640124, -0.000149, 6.279605], [2.821376, 2.820351, 6.279605], [0.0, 0.0, -0.0], [2.8205, 2.8205, -0.0], [-0.0, -9.9e-05, 4.186404], [2.8205, 2.820401, 4.186404], [2.820316, -5e-05, 2.093202], [0.000184, 2.82045, 2.093202], [2.820684, -0.000149, 6.279605], [-0.000184, 2.820351, 6.279605]]}}, {"material": "KNbO₃", "is_an_ordered_model_of_an_alloy": false, "strains_along_the_cell_vectors_in_the_plane_percent": [-0.19, -0.19], "principal_strains_in_the_plane_percent": [-0.19, -0.19], "strain_along_the_growth_percent": 0.08, "mean_bonds_A": {"Nb–O": 1.996}, "mean_B_O_B_angles_degrees": {"in the plane": 180.0, "across the plane": 180.0}, "electronic_permittivity_r2scan": 5.72, "share_of_exact_exchange": 0.175, "orbitals_of_the_edges_r2scan": {"valence": {"O 2p": 1.0}, "conduction": {"Nb 4d": 1.0}}, "gap_eV": {"r²SCAN": 1.952, "HSE06": 2.835, "dielectric-dependent hybrid": 2.948, "that hybrid with spin–orbit coupling": 2.903}, "structure_before_relaxing_A": {"symbols": ["O", "O", "O", "O", "O", "O", "O", "O", "O", "O", "O", "O", "Nb", "Nb", "Nb", "Nb", "K", "K", "K", "K"], "cell": [[5.641, 0.0, 0.0], [0.0, 5.641, 0.0], [0.0, 0.0, 8.001347]], "positions": [[1.269225, 1.551275, -0.200062], [4.089725, 1.269225, 0.200062], [1.551275, 4.371775, -0.200062], [4.371775, 4.089725, 0.200062], [0.28201, 0.0, 2.000337], [2.53849, 2.8205, 2.000337], [1.269225, 1.551275, 4.200736], [4.089725, 1.269225, 3.800611], [1.551275, 4.371775, 4.200736], [4.371775, 4.089725, 3.800611], [-0.28201, 0.0, 6.00101], [3.10251, 2.8205, 6.00101], [0.0, 0.0, 0.0], [2.8205, 2.8205, 0.0], [0.0, 0.0, 4.000674], [2.8205, 2.8205, 4.000674], [2.8205, 0.0, 2.000337], [0.0, 2.8205, 2.000337], [2.8205, 0.0, 6.00101], [0.0, 2.8205, 6.00101]]}, "structure_after_relaxing_A": {"symbols": ["O", "O", "O", "O", "O", "O", "O", "O", "O", "O", "O", "O", "Nb", "Nb", "Nb", "Nb", "K", "K", "K", "K"], "cell": [[5.641, 0.0, 0.0], [0.0, 5.641, 0.0], [0.0, 0.0, 7.998194]], "positions": [[1.41022, 1.410279, 7.998131], [4.23072, 1.410221, 6.3e-05], [1.41028, 4.230779, 7.998131], [4.23078, 4.230721, 6.3e-05], [0.000119, 1.6e-05, 1.999549], [2.820381, 2.820516, 1.999549], [1.41022, 1.410279, 3.99916], [4.23072, 1.410221, 3.999034], [1.41028, 4.230779, 3.99916], [4.23078, 4.230721, 3.999034], [5.640881, -1.6e-05, 5.998646], [2.820619, 2.820484, 5.998646], [0.0, -0.0, 0.0], [2.8205, 2.8205, 0.0], [0.0, -0.0, 3.999097], [2.8205, 2.8205, 3.999097], [2.820554, 1.1e-05, 1.999549], [-5.4e-05, 2.820511, 1.999549], [2.820446, -1.1e-05, 5.998646], [5.4e-05, 2.820489, 5.998646]]}}], "superlattice": {"thicknesses_A": {"KNbO₃": 22.0, "SrHfO₃": 27.2}, "atoms_held": [1, 3, 6, 8, 11, 14, 17, 20, 23, 26, 29, 31, 34, 36, 39, 42, 45, 48, 51, 53, 56, 59, 63, 66, 70, 73, 76, 79, 82, 85, 89, 92, 95, 98, 102, 105, 108, 111, 115, 118], "structure_before_relaxing_A": {"symbols": ["O", "O", "O", "O", "O", "O", "O", "O", "O", "O", "O", "O", "O", "O", "O", "O", "O", "O", "O", "O", "O", "O", "O", "O", "O", "O", "O", "O", "O", "O", "O", "O", "O", "Nb", "Nb", "Nb", "Nb", "Nb", "Nb", "Nb", "Nb", "Nb", "Nb", "Nb", "K", "K", "K", "K", "K", "K", "K", "K", "K", "K", "K", "O", "O", "O", "O", "O", "O", "O", "O", "O", "O", "O", "O", "O", "O", "O", "O", "O", "O", "O", "O", "O", "O", "O", "O", "O", "O", "O", "O", "O", "O", "O", "O", "O", "O", "O", "O", "O", "O", "O", "Hf", "Hf", "Hf", "Hf", "Hf", "Hf", "Hf", "Hf", "Hf", "Hf", "Hf", "Hf", "Hf", "Sr", "Sr", "Sr", "Sr", "Sr", "Sr", "Sr", "Sr", "Sr", "Sr", "Sr", "Sr", "Sr"], "cell": [[5.641, 0.0, 0.0], [0.0, 5.641, 0.0], [0.0, -0.000644, 49.206656]], "positions": [[1.41022, 1.409636, 49.206593], [1.41022, 1.410279, 7.998131], [1.41022, 1.410279, 15.996325], [4.23072, 1.410221, 7.998257], [4.23072, 1.410221, 15.996451], [1.41028, 4.230136, 49.206593], [1.41028, 4.230779, 7.998131], [1.41028, 4.230779, 15.996325], [4.23078, 4.230721, 7.998257], [4.23078, 4.230721, 15.996451], [0.000119, 1.6e-05, 1.999549], [0.000119, 1.6e-05, 9.997743], [0.000119, 1.6e-05, 17.995937], [2.820381, 2.820516, 1.999549], [2.820381, 2.820516, 9.997743], [2.820381, 2.820516, 17.995937], [1.41022, 1.410279, 3.99916], [1.41022, 1.410279, 11.997354], [1.41022, 1.410279, 19.995548], [4.23072, 1.410221, 3.999034], [4.23072, 1.410221, 11.997228], [4.23072, 1.410221, 19.995422], [1.41028, 4.230779, 3.99916], [1.41028, 4.230779, 11.997354], [1.41028, 4.230779, 19.995548], [4.23078, 4.230721, 3.999034], [4.23078, 4.230721, 11.997228], [4.23078, 4.230721, 19.995422], [5.640881, -1.6e-05, 5.998646], [5.640881, -1.6e-05, 13.99684], [2.820619, 2.820484, 5.998646], [2.820619, 2.820484, 13.99684], [2.820619, 2.820484, 21.995034], [-0.0, 0.0, -0.0], [-0.0, 0.0, 7.998194], [-0.0, 0.0, 15.996388], [2.8205, 2.8205, 7.998194], [2.8205, 2.8205, 15.996388], [-0.0, 0.0, 3.999097], [-0.0, 0.0, 11.997291], [-0.0, 0.0, 19.995485], [2.8205, 2.8205, 3.999097], [2.8205, 2.8205, 11.997291], [2.8205, 2.8205, 19.995485], [2.820554, 1.1e-05, 1.999549], [2.820554, 1.1e-05, 9.997743], [2.820554, 1.1e-05, 17.995937], [5.640946, 2.820511, 1.999549], [5.640946, 2.820511, 9.997743], [5.640946, 2.820511, 17.995937], [2.820446, -1.1e-05, 5.998646], [2.820446, -1.1e-05, 13.99684], [5.4e-05, 2.820489, 5.998646], [5.4e-05, 2.820489, 13.99684], [5.4e-05, 2.820489, 21.995034], [1.069298, 1.751162, 24.087654], [1.069298, 1.750964, 32.460461], [1.069298, 1.750766, 40.833268], [3.889798, 1.06924, 24.088816], [3.889798, 1.069042, 32.461623], [3.889798, 1.068844, 40.83443], [3.889798, 1.069289, 0.000581], [1.751202, 4.571662, 24.087654], [1.751202, 4.571464, 32.460461], [1.751202, 4.571266, 40.833268], [4.571702, 3.88974, 24.088816], [4.571702, 3.889542, 32.461623], [4.571702, 3.889344, 40.83443], [4.571702, 3.889789, 0.000581], [0.000876, -9.9e-05, 26.181437], [0.000876, -0.000297, 34.554244], [0.000876, -0.000495, 42.927051], [2.819624, 2.820401, 26.181437], [2.819624, 2.820203, 34.554244], [2.819624, 2.820005, 42.927051], [1.751202, 1.069141, 28.27522], [1.751202, 1.068943, 36.648027], [1.751202, 1.068745, 45.020834], [4.571702, 1.751063, 28.274057], [4.571702, 1.750865, 36.646864], [4.571702, 1.750667, 45.019671], [1.069298, 3.889641, 28.27522], [1.069298, 3.889443, 36.648027], [1.069298, 3.889245, 45.020834], [3.889798, 4.571563, 28.274057], [3.889798, 4.571365, 36.646864], [3.889798, 4.571167, 45.019671], [5.640124, -0.0, 21.995033], [5.640124, -0.000198, 30.36784], [5.640124, -0.000396, 38.740647], [5.640124, -0.000594, 47.113454], [2.821376, 2.820302, 30.36784], [2.821376, 2.820104, 38.740647], [2.821376, 2.819906, 47.113454], [-0.0, -4.9e-05, 24.088235], [-0.0, -0.000247, 32.461042], [-0.0, -0.000445, 40.833849], [2.8205, 2.820451, 24.088235], [2.8205, 2.820253, 32.461042], [2.8205, 2.820055, 40.833849], [2.8205, 2.8205, -0.0], [-0.0, -0.000148, 28.274639], [-0.0, -0.000346, 36.647446], [-0.0, -0.000544, 45.020253], [2.8205, 2.820352, 28.274639], [2.8205, 2.820154, 36.647446], [2.8205, 2.819956, 45.020253], [2.820316, -9.9e-05, 26.181437], [2.820316, -0.000297, 34.554244], [2.820316, -0.000495, 42.927051], [0.000184, 2.820401, 26.181437], [0.000184, 2.820203, 34.554244], [0.000184, 2.820005, 42.927051], [2.820684, -0.0, 21.995033], [2.820684, -0.000198, 30.36784], [2.820684, -0.000396, 38.740647], [2.820684, -0.000594, 47.113454], [5.640816, 2.820302, 30.36784], [5.640816, 2.820104, 38.740647], [5.640816, 2.819906, 47.113454]]}, "structure_after_relaxing_A": {"symbols": ["O", "O", "O", "O", "O", "O", "O", "O", "O", "O", "O", "O", "O", "O", "O", "O", "O", "O", "O", "O", "O", "O", "O", "O", "O", "O", "O", "O", "O", "O", "O", "O", "O", "Nb", "Nb", "Nb", "Nb", "Nb", "Nb", "Nb", "Nb", "Nb", "Nb", "Nb", "K", "K", "K", "K", "K", "K", "K", "K", "K", "K", "K", "O", "O", "O", "O", "O", "O", "O", "O", "O", "O", "O", "O", "O", "O", "O", "O", "O", "O", "O", "O", "O", "O", "O", "O", "O", "O", "O", "O", "O", "O", "O", "O", "O", "O", "O", "O", "O", "O", "O", "Hf", "Hf", "Hf", "Hf", "Hf", "Hf", "Hf", "Hf", "Hf", "Hf", "Hf", "Hf", "Hf", "Sr", "Sr", "Sr", "Sr", "Sr", "Sr", "Sr", "Sr", "Sr", "Sr", "Sr", "Sr", "Sr"], "cell": [[5.641, 0.0, 0.0], [0.0, 5.641, 0.0], [0.0, -0.000644, 49.206656]], "positions": [[1.223359, 1.52701, 49.044926], [1.41022, 1.410279, 7.998131], [1.409271, 1.411227, 15.996931], [4.23072, 1.410221, 7.998257], [4.230685, 1.410242, 15.996044], [1.525708, 4.411018, 49.036662], [1.41028, 4.230779, 7.998131], [1.410273, 4.230833, 15.995918], [4.23078, 4.230721, 7.998257], [4.23166, 4.229839, 15.997158], [0.001727, -0.003383, 1.956888], [0.000119, 1.6e-05, 9.997743], [4.6e-05, 5.9e-05, 17.993578], [2.817974, 2.819785, 2.042417], [2.820381, 2.820516, 9.997743], [2.820224, 2.820378, 17.993672], [1.407157, 1.402146, 3.999285], [1.41022, 1.410279, 11.997354], [1.450053, 1.370119, 20.02497], [4.238878, 1.407663, 3.99744], [4.23072, 1.410221, 11.997228], [4.22925, 1.408878, 20.01094], [1.40189, 4.233426, 4.000176], [1.41028, 4.230779, 11.997354], [1.411334, 4.232002, 20.011427], [4.232895, 4.239154, 3.99836], [4.23078, 4.230721, 11.997228], [4.190469, 4.27075, 20.024328], [5.640081, 1.2e-05, 5.993071], [5.640881, -1.6e-05, 13.99684], [2.820718, 2.819886, 6.009679], [2.820619, 2.820484, 13.99684], [2.820866, 2.820387, 21.952134], [-0.002861, 0.003278, -0.012882], [0.0, 0.0, 7.998194], [-0.000184, -0.000148, 15.995356], [2.8205, 2.8205, 7.998194], [2.820315, 2.820353, 15.995123], [-0.002284, -0.002259, 4.01581], [0.0, 0.0, 11.997291], [7.4e-05, 0.000255, 20.007359], [2.817812, 2.818084, 3.981554], [2.8205, 2.8205, 11.997291], [2.820712, 2.820758, 20.007211], [2.818562, -0.000218, 2.008335], [2.820554, 1.1e-05, 9.997743], [2.820395, 5.8e-05, 17.973869], [5.639254, 2.821532, 2.008159], [5.640946, 2.820511, 9.997743], [5.64092, 2.820455, 17.990015], [2.820135, -0.000624, 6.001586], [2.820446, -1.1e-05, 13.99684], [-0.000926, 2.819757, 6.001495], [5.4e-05, 2.820489, 13.99684], [6.1e-05, 2.82056, 22.042645], [1.131485, 1.688915, 24.204704], [1.069298, 1.750964, 32.460461], [1.069572, 1.751155, 40.832538], [3.907081, 1.086672, 24.036859], [3.889798, 1.069042, 32.461623], [3.89142, 1.070795, 40.83597], [4.106837, 1.220798, -0.153067], [1.733831, 4.554438, 24.035678], [1.751202, 4.571464, 32.460461], [1.751777, 4.572699, 40.829876], [4.509276, 3.952128, 24.205672], [4.571702, 3.889542, 32.461623], [4.57149, 3.890768, 40.833269], [4.414018, 4.108789, -0.161484], [0.00097, -0.000177, 26.188407], [0.000876, -0.000297, 34.554244], [0.003749, -0.006069, 42.927357], [2.819387, 2.820649, 26.188396], [2.819624, 2.820203, 34.554244], [2.814167, 2.824561, 42.921245], [1.75203, 1.068001, 28.274892], [1.751202, 1.068943, 36.648027], [1.75325, 1.06504, 45.015904], [4.571245, 1.750359, 28.281894], [4.571702, 1.750865, 36.646864], [4.575484, 1.753265, 45.007446], [1.069503, 3.889606, 28.283482], [1.069298, 3.889443, 36.648027], [1.066829, 3.887933, 45.025767], [3.889209, 4.571839, 28.273671], [3.889798, 4.571365, 36.646864], [3.887849, 4.57377, 45.017206], [5.640169, -5.6e-05, 21.952169], [5.639869, 5.3e-05, 30.370278], [5.640124, -0.000396, 38.740647], [5.632272, 0.005018, 47.114097], [2.821586, 2.820266, 30.370276], [2.821376, 2.820104, 38.740647], [2.828262, 2.807338, 47.08882], [0.000135, 0.000144, 24.11545], [0.0, -0.000247, 32.461042], [0.000799, 0.00012, 40.832272], [2.820512, 2.820555, 24.115392], [2.8205, 2.820253, 32.461042], [2.820564, 2.821255, 40.830085], [2.819759, 2.822904, -0.039158], [-1.6e-05, -0.000377, 28.278803], [0.0, -0.000346, 36.647446], [8.6e-05, 0.00055, 45.018301], [2.820367, 2.820056, 28.278789], [2.8205, 2.820154, 36.647446], [2.820924, 2.820007, 45.010121], [2.820566, -0.000333, 26.154039], [2.820316, -0.000297, 34.554244], [2.821892, -0.000123, 42.923074], [-0.000199, 2.820366, 26.196372], [0.000184, 2.820203, 34.554244], [0.00184, 2.82269, 42.923067], [2.820267, -1.9e-05, 22.022814], [2.820768, -0.00033, 30.364789], [2.820684, -0.000396, 38.740647], [2.819944, 0.003144, 47.111336], [5.640671, 2.820112, 30.369796], [5.640816, 2.820104, 38.740647], [5.63908, 2.8238, 47.111341]]}}, "run_times": ["r²SCAN relaxation of a strained layer in the DFT code, 4 runs (20 atoms): 31 to 97 s each on 16 vCPUs (AMD EPYC, Intel Xeon).", "r²SCAN bands and permittivity of a strained layer in the DFT code, 2 runs (20 atoms): 63 to 157 s each on 16 vCPUs (AMD EPYC, Intel Xeon).", "r²SCAN, HSE06, dielectric-dependent hybrid and spin–orbit levels of a strained layer in the DFT code, 2 runs (20 atoms): 94 to 236 s each on 16 vCPUs (AMD EPYC, Intel Xeon).", "r²SCAN relaxation of the superlattice (120 atoms): 240 s on 16 vCPUs (Intel Xeon)."]}